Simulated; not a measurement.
{"formula": "YCu3Mn4O12", "space_group": "Im-3", "property": "orbital make-up of the electronic states", "method": {"name": "r²SCAN+U (U = 3 eV on Cu and 1.7 eV on Mn), with Löwdin's projections of the states", "program": "our DFT code", "known_error": "In our tests on eleven compounds of Cr to Ni, VASP's U, which acts on other orbitals than our DFT code's, gave the d states 1 to 9 points more of the valence edge, in one made the lowest empty state another band's, and moved the d states' centre up by up to 0.4 eV and the anion's p down by up to 0.6 in the five where those were compared, while another choice of orbitals often changes a share by 10 to 60% of itself."}, "notes": ["Our DFT code projects the states on free atoms' orbitals, made orthogonal by Löwdin's method, and our own script averages over energy, so counts and shares are approximate.", "A shell's centre is the mean energy of the middle 80% of its filled states, over all its element's atoms, and its marks are the means around their 10% and 90% points. Its count includes its share of the bonds, so a formally empty shell has one too.", "What a shell has below the lowest energy that is counted, as in the 2s bands of N, O and F, is left out, so its count can be short.", "Energies are from the Fermi level, and states are counted down to −12 eV. A shell may have gaps between its marks, so its centre is a mean and needn't be a level. Weight in a distant band can pull a mark far out, and the centre too.", "The U lowers the filled states of the shell that it acts on and raises the empty ones, so these figures depend on its size.", "Densities of states are of both spins, and are converged to about 5%, except beside narrow peaks and in dips. Those at the Fermi level are averaged over about 0.1 eV, so beside a steep edge they take in its tail.", "The rest of the states lies in shells that aren't named, such as most elements' outer s, or in no orbital, as between the atoms. Most metals' empty p shells aren't projected on, so their neighbours' counts and shares take in part of that weight.", "The d shell of Y is wide enough to take in part of the neighbours' states, so its weight in the filled states and at the Fermi level can be too high.", "The remaining notes are on the crystal's structure and ground state.", "r²SCAN+U can choose the wrong magnetic order, or give one to a crystal that really has none."], "caution": "The crystal's structure or ground state is in some doubt; see the notes after the results.", "structure": {"cell": {"a": 7.259}, "sites": [["Y", "2a", 0, 0, 0], ["Cu", "6b", 0, 0.5, 0.5], ["Mn", "8c", 0.25, 0.25, 0.25], ["O", "24g", 0, 0.1782, 0.2973]], "relaxed_in": "r²SCAN+U (U = 3 eV on Cu and 1.7 eV on Mn)", "starting_structure": "a calculated one from the Materials Project"}, "values": {"filled_shells": {"Y 4d": {"electrons_per_atom": 1.1, "centre_eV": -4.31, "lower_mark_eV": -7.2, "upper_mark_eV": -2.1}, "Cu 3d": {"electrons_per_atom": 9.2, "centre_eV": -4.29, "lower_mark_eV": -6.6, "upper_mark_eV": -2.6}, "Mn 3d": {"electrons_per_atom": 4.8, "centre_eV": -5.03, "lower_mark_eV": -7.2, "upper_mark_eV": -2.1}, "O 2p": {"electrons_per_atom": 5.0, "centre_eV": -4.26, "lower_mark_eV": -7.0, "upper_mark_eV": -1.8}}, "states_at_the_fermi_level_per_eV_per_atom": 0.14, "mean_states_per_eV_per_atom_in_ranges_from_the_fermi_level": {"−1.5 to 0 eV": 0.12, "−0.3 to 0 eV": 0.13, "0 to 0.3 eV": 0.19, "0 to 1.5 eV": 0.16}, "shares_at_the_fermi_level_percent": {"Mn 3d": 54, "O 2p": 31, "Cu 3d": 5, "the rest": 10}, "states_at_the_fermi_level_per_eV_per_atom_of_its_element": {"Y 4d": 0.005, "Cu 3d": 0.05, "Mn 3d": 0.39, "O 2p": 0.075}}, "ground_state": {"method": "r²SCAN+U", "program": "our DFT code", "energy_above_hull_meV_per_atom": 5, "magnetic_order": "ferrimagnetic"}, "notes_on_the_results": {"notes": ["Within 1.5 eV of the Fermi level the density of states, per eV and atom and averaged over about 0.1 eV, is highest (0.50) at the lower end of that range. Unaveraged, it is under 0.002, as in a gap or a very light band, from about −0.98 to −0.63 eV.", "The remaining notes are on the crystal's structure and ground state.", "The crystal's relaxation began in space group Immm with 20 atoms in the primitive cell, and ended within 0.03 Å of the higher symmetry of space group Im-3.", "The electrons with a U may settle in several states, and this is the lowest that a search found in this cell.", "The ground state's Fermi level lies about 0.6 eV above a gap of about 0.4 eV, with 1 electron between them for every 20 atoms.", "The crystal comes out as a metal with its U, which suits insulators: a U favours moments, and an order of charges or orbitals that would open a gap can be missed."]}, "run_times": {"this_property": ["Our DFT code, r²SCAN+U single point with density of states (20 atoms, 7×7×7 k-mesh, 13×13×13 k-mesh for the density of states, spin-polarised): 1.9 min on 16 vCPUs (AMD EPYC)."]}}